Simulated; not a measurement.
{"property": "adsorption energy beyond DFT", "adsorbate": "PH3", "adsorbate_name": "phosphine", "adsorbate_formula": "H3P", "surface": "TiN(111), with a full layer of NH in the places of the next N", "series": ["Adsorption of the hydrides of Si, P, S and Cl on TiN(111), with a full layer of NH in the places of the next N, changing the element", "Adsorption of the hydrides of group 15 on TiN(111), with a full layer of NH in the places of the next N, changing the element", "Adsorption of the compounds MH3 on TiN(111), with a full layer of NH in the places of the next N, changing the central atom M", "Adsorption of PH3 on NHx-ended nitrides, changing the nitride", "Adsorption of PH3 on TiN(111), changing how the surface is ended"], "definition": "The energy of the slab with one adsorbate, less those of the relaxed clean slab and the free adsorbate, so that a negative one means binding. It has no zero-point, thermal or spin–orbit term.", "slab": "The slab was cut from the bulk crystal, with 7 atomic layers, of which 4 are Ti. The lowest 3 are held at the bulk's places. A held layer of O covers its back. Its cell has 48 Ti, 48 N, 12 H and 12 O, and one adsorbate on one side, which is 1.08 per nm².", "structures": "A value beyond DFT is from single points on r²SCAN+rVV10's lattice and structures, and not at its own minimum. The structure with the adsorbate is the lowest found in which it stays whole, from poses that learned potentials proposed. No atom of it is within bonding distance of the surface, and it has no ordinary hydrogen bond.", "methods": {"RPA": "Exact exchange and the RPA's correlation on PBEsol's orbitals, with PAW, cutoffs of 570 eV for the orbitals and 200 eV for the response, and the DFT code's own corrections for that cutoff and for the mesh. It takes the whole slab, without spin, in a cell 26 Å high, with a shifted 2×2 mesh, and the free adsorbate in a box. The slab has Fermi–Dirac smearing of 0.1 eV.", "the functionals": "Plane-wave PAW DFT, with a dipole correction and Gaussian smearing of 0.2 eV, extrapolated to none. r²SCAN+rVV10 relaxed the slabs at a cutoff of 570 eV with a shifted 2×2 mesh, and their energies are single points with a shifted 3×3 mesh. rev-vdW-DF2 and vdW-DF2 each relaxed the lowest structure and its references again, with no search of its own (so a looser form may be lower in it) and with the slab scaled to its own lattice, at 510 eV (570 for vdW-DF2). The free adsorbate is in a box, at Γ with 0.01 eV of smearing. The DFT code's cutoffs are the middle of a smooth edge, and its single points have its search for lower electronic states. The slab's runs have no spin."}, "known_errors": {"beyond DFT": "This sort of face and adsorbate is unchecked against measurements. In tests of convergence alone, a finer mesh or a higher response cutoff moved the RPA by 0.01 eV (1%) on average.", "the functionals": "This sort of face wasn't checked against measurements. On others r²SCAN+rVV10 mostly bound small adsorbates too strongly, with mean errors of 23% for atoms, radicals and CO on bare metals, 31% for other molecules there and 41% on bare conducting compounds. Against the RPA on its own structures, on Cu, Ru, Mo and TiN, r²SCAN+rVV10 bound molecules more strongly by 0.42 eV on average (44%, in 38 cases), and atoms and radicals by 0.45 eV (12%, in 17). rev-vdW-DF2 did so by 21% and 13%. In 70 random cases, two searches that were at least as thorough as this one differed by over 0.05 eV in five (by up to 1.2 eV, or about 50%), and in a sixth only one of them found a minimum with the molecule whole. So a lower structure is missed in a few per cent or more. In 25 cases, 1.3 to 2 times the area moved the energy by 0.02 eV on average (1%), and 0.19 at most. On ten metallic faces two more held layers moved CO's and O's energies by 0.06 eV on average (2%), and by 0.13 at most."}, "notes": ["The full, ordered layer is an idealised ending."], "adsorption_energy_eV": {"RPA": -0.16, "r²SCAN+rVV10": -0.21, "rev-vdW-DF2": -0.2, "vdW-DF2": -0.21}, "agreement": "All the methods agree on the sign.", "structure": {"about": "In Å, from the slab's nearest atom, with z along the outward normal.", "cell_ang": [[10.347, 0.0, 0.0], [-5.174, 8.961, 0.0], [0.0, 0.0, 27.0]], "adsorbate": ["P -0.89 -1.64 2.28", "H -1.38 -0.40 1.81", "H -0.61 -1.14 3.58", "H 0.42 -1.39 1.81"], "nearest_atoms_of_the_slab": ["H 0.00 0.00 0.00", "H -2.65 -1.59 0.00", "H -0.05 -3.10 0.00", "H 2.57 -1.55 0.01", "H -2.63 1.45 0.01", "N -0.02 -0.04 -1.01", "N -2.62 -1.54 -1.01", "N -0.02 -3.04 -1.01", "N 2.56 -1.54 -1.01", "N -2.61 1.45 -1.01"]}, "run_times": ["the RPA on PBEsol's orbitals, in the DFT code, 2 runs (120 to 124 atoms): 188 to 190 s each on one H200.", "the RPA on PBEsol's orbitals, in the DFT code (4 atoms): 15 s on one H100."]}